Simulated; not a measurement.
{"formula": "Ca2MnRh4Ge3", "space_group": "P-4m2", "property": "electric field gradients and quadrupole couplings", "method": {"name": "r²SCAN", "program": "dft", "known_error": "In our tests on 74 crystals, none a known magnet or with a U, 83 quadrupole couplings lay typically 10% from the measured ones, but small ones can be far off, and in four salts with nearly degenerate d orbitals Fe's Mössbauer splittings were mostly 1.6 to 3 times too large."}, "notes": ["The gradients are for atoms at rest. Vzz is the tensor's principal value of largest size. A coupling is the size of eQVzz/h, for the isotope's tabulated quadrupole moment Q (Stone, IAEA, INDC(NDS)-0833, 2021). A site's number counts its element's sites in the structure's order.", "The gradients are those of the magnetic state, whose order, uneven filling of the orbitals or slight distortion can give a site a gradient or an asymmetry that the structure's symmetry forbids. Where it makes a site's atoms differ, the largest is given. An NQR line leaves out the hyperfine field of that order, which would split it.", "The remaining notes are on the crystal's structure and ground state.", "r²SCAN can give a metal moments that are too large, or that the real one lacks, and can choose the wrong order."], "caution": "Some of these results are doubtful; see the notes after them.", "structure": {"cell": {"a": 4.166, "c": 10.242}, "sites": [["Ca", "2g", 0, 0.5, 0.253], ["Mn", "1a", 0, 0, 0], ["Rh", "1c", 0.5, 0.5, 0.5], ["Rh", "1d", 0, 0, 0.5], ["Rh", "2g", 0, 0.5, 0.8661], ["Ge", "1b", 0.5, 0.5, 0], ["Ge", "2g", 0, 0.5, 0.6266]], "relaxed_in": "r²SCAN", "starting_structure": "a calculated one from the Alexandria database"}, "values": {"sites": {"Ca": {"Vzz_1e21_V_per_m2": 0.6, "asymmetry": 0.27, "isotope": "43Ca", "quadrupole_coupling_size_MHz": 0.594, "highest_NQR_line_MHz": 0.126}, "Mn": {"Vzz_1e21_V_per_m2": 1.47, "asymmetry": 0.0, "Vzz_axis": "along c", "isotope": "55Mn", "quadrupole_coupling_size_MHz": 11.7, "highest_NQR_line_MHz": 3.52}, "Rh1": {"Vzz_1e21_V_per_m2": 3.92, "asymmetry": 0.0}, "Rh2": {"Vzz_1e21_V_per_m2": 4.07, "asymmetry": 0.0}, "Rh3": {"Vzz_1e21_V_per_m2": 4.61, "asymmetry": 0.66}, "Ge1": {"Vzz_1e21_V_per_m2": -2.3, "asymmetry": 0.0, "isotope": "73Ge", "quadrupole_coupling_size_MHz": 10.9, "highest_NQR_line_MHz": 1.81}, "Ge2": {"Vzz_1e21_V_per_m2": -5.0, "asymmetry": 0.01, "isotope": "73Ge", "quadrupole_coupling_size_MHz": 23.7, "highest_NQR_line_MHz": 3.95}}}, "ground_state": {"method": "r²SCAN", "program": "dft", "energy_above_hull_meV_per_atom": 4, "magnetic_order": "antiferromagnetic"}, "notes_on_the_results": {"notes": ["By Löwdin's projections, Mn's d orbitals hold 5.52 electrons, and dxy + dx²−y² − (dxz + dyz)/2 − dz² is −0.02, with z along the axis of Vzz. These counts move charge from anions to cations, so they compare only between sites with like neighbours, and to about 0.03 electron. A positive imbalance makes Vzz more positive, but uneven p orbitals, which aren't counted, often outweigh it.", "At Ca, Rh1, Rh2, Rh3, Ge1 and Ge2, a coarser mesh of k-points may change the gradient by up to a quarter, or by 0.04 × 10²¹ V/m² where it is small."]}, "run_times": {"this_property": ["r²SCAN single point with electric field gradients, 2 runs (20 atoms, spin-polarised): 2.2 min (294 k-points) and 2.7 min (512 k-points) on 16 vCPUs (AMD EPYC).", "r²SCAN single point (20 atoms, 294 k-points, spin-polarised): 2.0 min on 16 vCPUs (AMD EPYC).", "Together these used 1.8 vCPU-hours."]}}